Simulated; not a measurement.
{"formula": "NiPd4Al", "space_group": "Cmmm", "property": "magnetic moments under pressure", "method": {"name": "r²SCAN, from cells of slightly less and more volume with the shape and atoms relaxed, at 0 K", "program": "dft", "known_error": "In our tests of r²SCAN on three strongly magnetic metals, the net moment's fall with pressure was within 12% of the measured one in two of them, but three times too small in YFe₂, and in 29 crystals whose d ln m/d ln V was 1 or more, another meta-GGA found no magnetic order in half, and typically differed by a factor of two in the rest."}, "notes": ["The remaining notes are on the crystal's structure and ground state.", "r²SCAN can give a metal moments that are too large, or that the real one lacks, and can choose the wrong order."], "structure": {"cell": {"a": 3.989, "b": 10.472, "c": 3.994}, "sites": [["Ni", "2a", 0, 0, 0], ["Pd", "4i", 0, 0.3456, 0], ["Pd", "4j", 0, 0.1541, 0.5], ["Al", "2c", 0.5, 0, 0.5]], "relaxed_in": "r²SCAN", "starting_structure": "a calculated one from the Alexandria database"}, "values": {"log_moment_slope_with_log_volume": 1.17, "hydrostatic_bulk_modulus_GPa": 178}, "ground_state": {"method": "r²SCAN", "program": "dft", "energy_above_hull_meV_per_atom": 6, "magnetic_order": "antiferromagnetic"}, "notes_on_the_results": {"notes": ["With 2% less and more volume (steps of 0.02 in ln V), and the shape and atoms relaxed, in the same magnetic order, the pressure changes by +3.75 and −3.35 GPa, which is a bulk modulus of 178 GPa. Each 1% of volume changes a by 0.35%, b by 0.27% and c by 0.37%.", "The integral of the spin density's size, which is 0.22 μB per atom, changes by −2.46% when squeezed and by +2.23% when stretched, so d ln m/d ln V is 1.17."]}, "run_times": {"this_property": ["r²SCAN relaxation in a fixed cell, 6 runs (12 atoms, 560 k-points, spin-polarised): from 26 s to 45 s (both of those: 3 steps) on 16 vCPUs, summing to 3.3 min."]}}